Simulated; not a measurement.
{"formula": "YWO4Br", "space_group": "P-1", "property": "orbital make-up of the electronic states", "method": {"name": "r²SCAN, with Löwdin's projections of the states", "program": "our DFT code", "known_error": "In our tests on 61 crystals, our DFT code and VASP agreed within 0.05 eV on a centre and 1 point on a share nine times in ten, but another choice of orbitals often changes a share by 10 to 60% of itself, and typically moves a centre by 0.1 eV, or by 0.3 for an early metal's d and 0.7 for a metal's p."}, "notes": ["Our DFT code projects the states on free atoms' orbitals, made orthogonal by Löwdin's method, and our own script averages over energy, so counts and shares are approximate.", "A shell's centre is the mean energy of the middle 80% of its filled states, over all its element's atoms, and its marks are the means around their 10% and 90% points. Its count includes its share of the bonds, so a formally empty shell has one too.", "What a shell has below the lowest energy that is counted, as in the 2s bands of N, O and F, is left out, so its count can be short.", "Energies are from the valence-band top, and states are counted down to −12 eV. A shell may have gaps between its marks, so its centre is a mean and needn't be a level. Weight in a distant band can pull a mark far out, and the centre too.", "The shares of the highest filled and the lowest empty state are means over any states that are degenerate with them. Those within 0.3 eV can differ, since a flatter band nearby can outweigh that state.", "The rest of the states lies in shells that aren't named, such as most elements' outer s, or in no orbital, as between the atoms. Most metals' empty p shells aren't projected on, so their neighbours' counts and shares take in part of that weight.", "The d shell of Y is wide enough to take in part of the neighbours' states, so its weight in the filled states can be too high.", "These states are calculated without spin–orbit coupling, which would split Br 4p and W 5d.", "The remaining notes are on the crystal's structure and ground state.", "The gap in r²SCAN is typically 20 to 30% too narrow, by our tests."], "values": {"filled_shells": {"Y 4d": {"electrons_per_atom": 1.1, "centre_eV": -3.81, "lower_mark_eV": -5.7, "upper_mark_eV": -1.4}, "W 5d": {"electrons_per_atom": 3.1, "centre_eV": -5.2, "lower_mark_eV": -5.9, "upper_mark_eV": -4.2}, "O 2p": {"electrons_per_atom": 4.8, "centre_eV": -3.69, "lower_mark_eV": -5.6, "upper_mark_eV": -2.0}, "Br 4p": {"electrons_per_atom": 5.5, "centre_eV": -1.24, "lower_mark_eV": -2.8, "upper_mark_eV": -0.6}}, "shares_within_0.3_eV_of_the_valence_band_top_percent": {"Br 4p": 93, "Y 4d": 4, "O 2p": 2, "the rest": 1}, "shares_within_0.3_eV_of_the_conduction_band_bottom_percent": {"W 5d": 51, "Y 4d": 24, "O 2p": 21, "Br 4p": 1, "the rest": 4}, "shares_of_the_highest_filled_state_percent": {"Br 4p": 93, "Y 4d": 4, "O 2p": 2, "the rest": 1}, "shares_of_the_lowest_empty_state_percent": {"W 5d": 51, "Y 4d": 28, "O 2p": 17, "Br 4p": 1, "the rest": 3}}, "structure": {"cell": {"a": 6.967, "b": 7.25, "c": 10.884, "alpha": 102.76, "beta": 108.29, "gamma": 94.81}, "sites": [["Y", "2i", 0.1239, 0.337, 0.2342], ["Y", "2i", 0.1676, 0.1025, 0.7313], ["W", "2i", 0.224, 0.8166, 0.1329], ["W", "2i", 0.2675, 0.5847, 0.6252], ["O", "2i", 0.092, 0.0092, 0.1839], ["O", "2i", 0.1468, 0.6303, 0.1976], ["O", "2i", 0.1579, 0.7791, 0.7025], ["O", "2i", 0.1526, 0.7371, 0.9573], ["O", "2i", 0.1608, 0.5024, 0.4474], ["O", "2i", 0.2284, 0.3946, 0.6966], ["O", "2i", 0.4669, 0.349, 0.3337], ["O", "2i", 0.4919, 0.8885, 0.2038], ["Br", "2i", 0.2364, 0.9894, 0.478], ["Br", "2i", 0.3142, 0.2786, 0.0177]], "relaxed_in": "r²SCAN", "starting_structure": "a calculated one from the Materials Project"}, "ground_state": {"method": "r²SCAN", "program": "our DFT code", "energy_above_hull_meV_per_atom": 0, "magnetic_order": "none"}, "run_times": {"this_property": ["Our DFT code, r²SCAN single point with density of states (28 atoms, 48 k-points, 432-point k-mesh for the density of states): 1.8 min on 16 vCPUs (AMD EPYC)."]}}